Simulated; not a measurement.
{"step": "CH2C(CH2)NH* → CH2C(CH2)N* + H*", "face": "δ-Ni₂Si(100)", "about": "Part of a network of reactions for the thermal atomic layer deposition of Ni2Si on itself. The slab was cut from the crystal at rev-vdW-DF2's lattice (a = 5.016, b = 3.715, c = 7.040 Å), and is 6.9 Å thick, with its lowest 44% of atoms held and Ni outermost. In rev-vdW-DF2 it had the lowest surface energy, by only 1 to 3%, of 57 endings of 9 low-index faces that aren't polar, each in its smallest cell, at chemical potentials midway between those of the film's equilibria with its two neighbouring solids. In rev-vdW-DF2's tests of this slab with Cl, CO and an adatom, a finer k-mesh than the energies' moved an energy of adsorption by up to 0.007 eV (0.5%), a wider cell (where the site was the same) by 0.009 eV (0.7%), and more held layers by 0.07 eV (5.0%), where the percentages are of those energies' mean size. The film is taken to be this form of the crystal, though it may grow in another, or be amorphous.", "method": "Plane-wave PAW DFT in our DFT code. rev-vdW-DF2 made the structures and vibrations, from starts that learned potentials proposed, and r²SCAN+rVV10, optB88-vdW and RPBE are single points on those structures. optB88-vdW is close kin to rev-vdW-DF2, so their agreement shows little, and RPBE has no dispersion, so it binds large fragments too weakly. A star marks what is adsorbed. Each fragment is alone in its cell on a clean face, where a film that grows is crowded and rough. Energies are electronic, with no zero-point energy unless they say so. The slab is Ni48Si24, with its lowest 32 atoms held, in a cell of 1.05 nm² by 22.5 Å, with a dipole correction. Its k-mesh is 2×2 shifted for structures and 3×3 for energies, which are extrapolated from a Gaussian smearing of 0.2 eV. Each energy had a search for lower electronic states. rev-vdW-DF2's also tested for a magnet, and the other methods have spin only where it found one. Wavenumbers are with the slab held still, so by the reduced mass the stretch of a bond to one of its atoms is too low, by up to about half where that atom is much the lighter. Reactants and products are each at their lowest found, and apart, from runs that aren't among those timed here. Atoms count as bonded within 1.22 times the sum of their covalent radii plus 0.1 Å, and hollows of different stacking aren't told apart.", "search": "The learned potential PET-MAD began 18 scans and 40 guesses with the bonds half made, and refined the lowest, which it also tried at 24 other places. Another learned potential climbed from 32 copies of the lowest tops. DFT tried 3 of the lowest paths, and a lower one may exist. Moves between sites and conformers are taken to be faster than the step. One calculator jumped between all these structures, which is the likely cause of any warning on its trajectory's energy.", "known_errors": ["Against 15 barriers of small molecules on Ru, Rh, Ir and NiAl, derived from measurements (three are those of functionals that match molecular beams, one of them RPBE), the mean absolute error was 0.41 eV (46% of the mean size) in rev-vdW-DF2, 0.50 (55%) in r²SCAN+rVV10, 0.35 (39%) in optB88-vdW and 0.16 (18%) in RPBE. On average rev-vdW-DF2 put the 7 from the gas 0.56 eV (77%) too low, the 5 splittings on the surface 0.29 eV (31%) too low and the 3 recombinations 0.28 eV (22%) too high. In rev-vdW-DF2, 29 differences between them of over 0.2 eV (0.87 on average) were 58% off, and 86% had the right sign. So rev-vdW-DF2 missed our pass mark (0.2 eV and 25%, with differences under 50% off and 85% right in sign). RPBE met it. Trends between faces are barely tested. No measured case had a halogen, a precursor or a large ligand, or was on Mo or a silicide.", "A random 162 steps were searched again on PET-MAD alone, about three times as hard and from another seed. In rev-vdW-DF2 its top was over 0.1 eV lower (about 14% of a typical barrier) in 24, and that much higher in 11. Only 10 of the lower ones were converged saddles that lead to the products, and those were at most 0.5 eV lower.", "As a test of the program alone, VASP made r²SCAN+rVV10 single points on the same structures for 1099 steps of smaller fragments without spin. Its barriers differed from our DFT code's by a mean 0.004 eV (0.6% of their mean size), and by at most 0.03."], "outcome": "The top is a saddle that was converged on DFT's forces, with a negative curvature along its mode. DFT relaxations from its two sides gave the structures before and after it. Those could stop at 0.05 eV/Å, so either may be a shelf and no true minimum.", "top_above_the_reactants_eV": {"rev-vdW-DF2": 1.07, "r²SCAN+rVV10": 1.14, "optB88-vdW": 1.12, "RPBE": 1.27, "range": "0.20 eV, 17% of their mean size (0.07 eV without RPBE)"}, "reaction_energy_eV": {"rev-vdW-DF2": 0.15, "r²SCAN+rVV10": 0.15, "optB88-vdW": 0.2, "RPBE": 0.29, "range": "0.14 eV, 71% of their mean size (0.05 eV without RPBE)", "signs": "agree"}, "rates": {"about": "By transition-state theory, at kT/h over the highest in free energy of the top and the two sides, with no tunnelling, diffusion or count of equivalent paths. Where two fragments meet, a constant is per site, and is to be multiplied by both coverages. The adsorbate's atoms vibrate harmonically on a rigid slab, with imaginary modes and those under 50 cm⁻¹ raised to that, which understates the entropy of what is loosely bound.", "°C": [200, 300, 400], "forward": {"rev-vdW-DF2_zero_point_change_to_the_top_eV": -0.17, "rev-vdW-DF2_prefactor_over_the_top_at_300_°C_per_s": "4.2e+12", "log10_rate_constant_per_s": {"rev-vdW-DF2": [3.0, 4.7, 5.9], "r²SCAN+rVV10": [2.2, 4.1, 5.4], "optB88-vdW": [2.4, 4.3, 5.6], "RPBE": [0.8, 2.9, 4.4], "range": [2.2, 1.8, 1.5], "range_without_RPBE": [0.8, 0.6, 0.5]}}, "backward": {"rev-vdW-DF2_zero_point_change_to_the_top_eV": -0.03, "rev-vdW-DF2_prefactor_over_the_top_at_300_°C_per_s": "1.0e+13", "log10_rate_constant_per_s": {"rev-vdW-DF2": [3.5, 5.2, 6.4], "r²SCAN+rVV10": [2.7, 4.6, 5.9], "optB88-vdW": [3.4, 5.1, 6.4], "RPBE": [2.8, 4.6, 5.9], "range": [0.8, 0.6, 0.5], "range_without_RPBE": [0.8, 0.6, 0.5]}}}, "in_rev-vdW-DF2": {"apart": {"CH2C(CH2)NH*": "C to 1 Ni (×3); N to 1 Ni", "CH2C(CH2)N*": "C to 1 Ni (×2); N to 2 Ni and 1 Si", "H*": "H to 2 Ni"}, "along_the_path": {"before": {"eV_against_the_top_on_the_structures_mesh": -1.12, "parting_N8–H9_Å": 1.03, "bonded": "C to 1 Ni (×3); N to 2 Ni"}, "top": {"eV_against_the_top_on_the_structures_mesh": 0.0, "parting_N8–H9_Å": 1.52, "bonded": "C to 1 Ni (×2); N to 2 Ni and 1 Si; H to 1 Ni"}, "after": {"eV_against_the_top_on_the_structures_mesh": -0.81, "parting_N8–H9_Å": 2.94, "bonded": "C to 1 Ni (×2); N to 2 Ni and 1 Si; H to 1 Ni and 1 Si"}}, "at_the_top": {"bonds_to_the_slab_Å": {"C1–Ni(s)": [2.03], "C5–Ni(s)": [2.03], "N8–Ni(s)": [1.93, 1.96], "N8–Si(s)": [2.01], "H9–Ni(s)": [1.51]}, "own_bonds_Å": {"C1–H2": 1.1, "C1–H3": 1.09, "C1–C4": 1.45, "C4–C5": 1.43, "C5–H6": 1.09, "C5–H7": 1.09, "C4–N8": 1.4}, "bader_charge_e": -0.99, "bader_charges_e": {"C1": -0.13, "H2": 0.03, "H3": 0.04, "C4": 0.31, "C5": -0.15, "H6": 0.04, "H7": 0.04, "N8": -1.23, "H9": 0.06}, "work_function_eV": {"clean": 4.95, "with_it": 4.66}, "d_band_centre_of_the_bonded_atoms_when_clean_eV": -1.48, "largest_move_of_a_slab_atom_Å": 0.38, "wavenumbers_cm-1": "1011i 118 171 258 300 345 378 464 497 582 612 691 720 836 886 927 978 1028 1232 1289 1411 1421 1824 2990 3014 3071 3099", "structure_Å": "C1 0.00 0.00 1.48; H2 0.64 -0.59 2.15; H3 0.12 1.08 1.59; C4 -1.39 -0.43 1.45; C5 -1.81 -1.72 1.91; H6 -2.89 -1.86 2.06; H7 -1.17 -2.21 2.64; N8 -2.28 0.45 0.83; H9 -3.61 0.10 1.49; Ni(s) 0.50 -0.53 -0.41; Ni(s) -1.27 -2.41 0.09; Si(s) -1.71 -0.15 -1.01; Ni(s) -2.22 2.02 -0.34; Ni(s) -4.03 0.20 0.05"}}, "run_times": ["a search for a fragment's poses with the learned potential PET-MAD (81 atoms): 500 s on 16 vCPUs (Intel Xeon).", "a search for a step's saddles with the learned potential PET-MAD (81 atoms): 938 s on 16 vCPUs (AMD EPYC).", "rev-vdW-DF2 search for a saddle and its ends in our DFT code, with the learned potential PET-MAD choosing the steps, 2 runs (81 atoms): 419 to 874 s each on 16 vCPUs (AMD EPYC).", "rev-vdW-DF2 relaxation of a slab in our DFT code (72 atoms): 23 s on 16 vCPUs (AMD EPYC).", "rev-vdW-DF2 single point on a slab in our DFT code, with a search for lower electronic states, 3 runs (72 to 81 atoms): 21 to 227 s each on 16 vCPUs (AMD EPYC).", "r²SCAN+rVV10 single point on a slab in our DFT code, with a search for lower electronic states, 2 runs (72 to 81 atoms): 89 to 183 s each on 16 vCPUs (AMD EPYC, Intel Xeon).", "optB88-vdW single point on a slab in our DFT code, with a search for lower electronic states, 2 runs (72 to 81 atoms): 32 to 61 s each on 16 vCPUs (AMD EPYC).", "RPBE single point on a slab in our DFT code, with a search for lower electronic states, 2 runs (72 to 81 atoms): 26 to 36 s each on 16 vCPUs (AMD EPYC, Intel Xeon).", "searches for saddles and their ends with a learned potential, and not DFT (81 atoms): 18 s on one shared H100.", "rev-vdW-DF2 force constants of an adsorbate by finite differences in our DFT code, 2 runs (81 atoms): 425 to 1,139 s each on 16 vCPUs (Intel Xeon)."]}